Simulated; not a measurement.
{"step": "BH3* → BH2* + H*", "covered_by": "O*, 15 in the cell, or 13.5 a nm²", "face": "Mo(321)", "about": "Part of a network of reactions for the thermal atomic layer deposition of Mo on itself. The slab was cut from the crystal at rev-vdW-DF2's lattice (a = 3.149 Å), and is 8.2 Å thick, with its lowest 45% of atoms held. It has narrow (110) terraces, between close-packed steps. In rev-vdW-DF2's tests of this slab with Cl, CO and an adatom, a finer k-mesh than the energies' moved an energy of adsorption by up to 0.02 eV (0.9%), a wider cell (where the site was the same) by 0.010 eV (0.5%), and more held layers by 0.007 eV (0.4%), where the percentages are of those energies' mean size.", "method": "Plane-wave PAW DFT in our DFT code. rev-vdW-DF2 made the structures and vibrations, from starts that learned potentials proposed, and r²SCAN+rVV10, optB88-vdW and RPBE are single points on those structures. optB88-vdW is close kin to rev-vdW-DF2, so their agreement shows little. RPBE has no dispersion, so it binds large fragments too weakly, to the slab and to each other. A star marks what is adsorbed. Energies are electronic, with no zero-point energy unless they say so. PET-MAD ran with D3 dispersion. The slab is Mo66, with its lowest 30 atoms held, in a cell of 1.11 nm² by 25 Å, with a dipole correction. Its k-mesh is 2×2 shifted for structures and 3×3 for energies, which are extrapolated from a Gaussian smearing of 0.2 eV. Each energy had a search for lower electronic states. rev-vdW-DF2's also tested for a magnet, and the other methods have spin only where it found one. In a bond or a structure the slab's atoms are marked (s) and the layer's (l), and z is from the slab's highest atom under the layer alone. Atoms count as bonded within 1.22 times the sum of their covalent radii plus 0.1 Å, and hollows of different stacking aren't told apart. Wavenumbers are with the slab held still, so by the reduced mass the stretch of a bond to one of its atoms is too low, by up to about half where that atom is much the lighter. The layer is held still too, so the stretch of a heavy atom's bond to one of its light atoms can be several times too low. The layer's copies are spectators, and whatever the equation names is added to them. Every structure has that same count, which stay whole on the slab but are arranged anew, and its energy is taken against the layer alone, as its own search arranged it, which needn't be the lowest way. What is added can squeeze the spectators into the rest of a small cell, which can cost more than on a wide face at this coverage. Only a metal atom that is added, bare or in a complex, may bond to spectators, and not if one of its ligands is their like. Any other bond to one counts as another species, and so as another step. Whether such a layer would form, or last at a process's temperature, isn't tested here. Each reactant and product is at its lowest found, in a cell of its own with the whole layer.", "the_layer_alone_in_rev-vdW-DF2": {"copies_by_their_bonds": {"O to 3 Mo": 7, "O to 4 Mo": 5, "O to 2 Mo": 3}}, "search": "The learned potential PET-MAD began 18 scans and 40 guesses with the bonds half made, tried tops in 64 further arrangements of the spectators, and refined the lowest. DFT tried 3 of its lowest paths, and a lower one may exist. Moves between sites, of the spectators too, are taken to be faster than the step.", "known_errors": ["Against 15 barriers of small molecules on Ru, Rh, Ir and NiAl, derived from measurements (three are those of functionals that match molecular beams, one of them RPBE), the mean absolute error was 0.41 eV (46% of the mean size) in rev-vdW-DF2, 0.50 (55%) in r²SCAN+rVV10, 0.35 (39%) in optB88-vdW and 0.16 (18%) in RPBE. On average rev-vdW-DF2 put the 7 from the gas 0.56 eV (77%) too low, the 5 splittings on the surface 0.29 eV (31%) too low and the 3 recombinations 0.28 eV (22%) too high. In rev-vdW-DF2, 29 differences between them of over 0.2 eV (0.87 on average) were 58% off, and 86% had the right sign. So rev-vdW-DF2 missed our pass mark (0.2 eV and 25%, with differences under 50% off and 85% right in sign). RPBE met it. Trends between faces are barely tested. No measured case had a halogen, a precursor or a large ligand, or was on Mo or a silicide.", "That check is of clean faces. Among spectators only two values were checked, water's binding among O on Ru and CO's barrier to burning among O on Rh (with 0.44 of a layer, against the measured 0.5), and the mean absolute error was 0.18 eV (20% of the mean size) in rev-vdW-DF2, 0.33 (37%) in r²SCAN+rVV10, 0.18 (21%) in optB88-vdW and 0.27 (30%) in RPBE. These are too few for a pass.", "A lower arrangement may exist. A fragment that is no step's reactant has seldom had such a start.", "Of 161 random states and tops on covered faces, a search twice as long from another seed found one lower by over 0.1 eV for 29 (18%), by 1.12 eV at most, and only a higher one for 25. It found one for 1 of the 2 that had none.", "In 14 random cases with no spin in the narrower cells, VASP's r²SCAN+rVV10 gave the saddles' heights over their two ends within 0.008 eV of this program's on average (1.0% of their mean size), and 0.04 eV at worst."], "outcome": "The top is a saddle that was converged on DFT's forces, with a negative curvature along its mode. DFT relaxations from its two sides gave the structures before and after it. Those could stop at 0.05 eV/Å, so either may be a shelf and no true minimum. The saddle's mode hardly changes the reacting B–H distance, so it's mainly another motion, such as a turn, a slide or an approach to the slab.", "top_above_the_reactants_eV": {"covered": {"rev-vdW-DF2": 0.47, "r²SCAN+rVV10": 0.48, "optB88-vdW": 0.49, "RPBE": 0.55, "range": "0.08 eV, 16% of their mean size (0.02 eV without RPBE)"}, "clean": {"rev-vdW-DF2": 0.03, "r²SCAN+rVV10": 0.03, "optB88-vdW": 0.05, "RPBE": 0.04}}, "in_rev-vdW-DF2": {"apart": {"BH3*": "B to 2 Mo; H to 1 Mo", "BH2*": "B to 2 Mo; H to 1 Mo", "H*": "H to 2 Mo"}, "along_the_path": {"before": {"eV_against_the_top_on_the_structures_mesh": -0.48, "parting_B1–H2_Å": 1.32, "bonded": "B to 2 Mo; H to 1 Mo"}, "top": {"eV_against_the_top_on_the_structures_mesh": 0.0, "parting_B1–H2_Å": 2.41, "bonded": "B to 2 Mo; H to 2 Mo"}, "after": {"eV_against_the_top_on_the_structures_mesh": -0.01, "parting_B1–H2_Å": 2.45, "bonded": "B to 2 Mo; H to 2 Mo; H to 1 Mo"}}, "at_the_top": {"bonds_to_the_slab_Å": {"B1–Mo(s)": [2.23, 2.31], "H2–Mo(s)": [1.82, 1.98]}, "own_bonds_Å": {"B1–H3": 1.22, "B1–H4": 1.2}, "bader_charge_e": -0.44, "bader_charges_e": {"B1": 0.92, "H2": -0.31, "H3": -0.52, "H4": -0.53}, "work_function_eV": {"the_layer_alone": 6.08, "with_it": 6.24}, "wavenumbers_cm-1": "138i 175 286 339 445 673 678 943 1012 1469 2391 2603", "to_the_nearest_spectators_Å": ["H2–O(l) 2.77", "H2–O(l) 2.81", "H2–O(l) 2.87"], "structure_Å": "B1 0.00 0.00 1.70; H2 -1.66 1.63 1.08; H3 1.20 0.12 1.90; H4 -0.74 -0.21 2.61; Mo(s) -1.02 0.53 -0.22; Mo(s) 1.00 -1.30 0.07; Mo(s) -3.00 2.40 -0.15; O(l) -1.51 3.97 -0.38; O(l) -3.71 3.54 1.22; O(l) -4.40 1.07 0.41"}}, "doubts": ["The barrier to getting through the layer from the gas has no estimate here, and may be what limits this step."], "notes_on_the_results": {"doubts": ["The top is taken against the reactant's rearranged layer too."]}, "run_times": ["a search for a fragment's layers with the learned potential PET-MAD (92 atoms): 1,956 s on 16 vCPUs (AMD EPYC).", "anneals by molecular dynamics, and relaxations with a learned potential, and not DFT (81 atoms): 141 s on one shared H100.", "relaxations with a learned potential, and not DFT (81 atoms): 2 s on one shared H100.", "rev-vdW-DF2 relaxation of a slab in our DFT code, 5 runs (81 atoms): 82 to 141 s each on 16 vCPUs (AMD EPYC, Intel Xeon).", "rev-vdW-DF2 single point on a slab in our DFT code, with a search for lower electronic states, 5 runs (81 to 85 atoms): 28 to 520 s each on 16 vCPUs (AMD EPYC).", "a search for a fragment's poses with the learned potential PET-MAD (70 atoms): 90 s on 16 vCPUs (Intel Xeon).", "a search for a step's saddles with the learned potential PET-MAD, 2 runs (70 to 85 atoms): 574 to 1,474 s each on 16 vCPUs (AMD EPYC, Intel Xeon).", "a search for a fragment's poses among spectators with the learned potential PET-MAD (85 atoms): 507 s on 16 vCPUs (Intel Xeon).", "rev-vdW-DF2 search for a saddle and its ends in our DFT code, with the learned potential PET-MAD choosing the steps (85 atoms): 1,637 s on 16 vCPUs (Intel Xeon).", "r²SCAN+rVV10 single point on a slab in our DFT code, with a search for lower electronic states, 3 runs (81 to 85 atoms): 169 to 248 s each on 16 vCPUs (AMD EPYC, Intel Xeon).", "optB88-vdW single point on a slab in our DFT code, with a search for lower electronic states, 3 runs (81 to 85 atoms): 76 to 131 s each on 16 vCPUs (AMD EPYC, Intel Xeon).", "RPBE single point on a slab in our DFT code, with a search for lower electronic states, 3 runs (81 to 85 atoms): 49 to 106 s each on 16 vCPUs (AMD EPYC, Intel Xeon).", "rev-vdW-DF2 force constants of an adsorbate by finite differences in our DFT code (85 atoms): 361 s on 16 vCPUs (AMD EPYC)."]}